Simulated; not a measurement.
{"formula": "Ca3TeO4Br2", "space_group": "Amm2", "property": "electric field gradients and quadrupole couplings", "method": {"name": "r²SCAN", "program": "dft", "known_error": "In our tests on 74 crystals, 83 quadrupole couplings of various elements lay typically 10% from the measured ones, and within 25% four times in five, though small ones can be far off."}, "notes": ["The gradients are for atoms at rest. Vzz is the tensor's principal value of largest size. A coupling is the size of eQVzz/h, for the isotope's tabulated quadrupole moment Q (Stone, IAEA, INDC(NDS)-0833, 2021). A site's number counts its element's sites in the structure's order.", "Spin–orbit coupling is left out, which can move the gradients at and beside Te. In our tests it moved some heavy elements' by next to nothing, and Bi's in Bi₂Se₃ by over half.", "The remaining notes are on the crystal's structure and ground state.", "The gap in r²SCAN is typically 20 to 30% too narrow, by our tests."], "caution": "Some of these results are doubtful; see the notes after them.", "values": {"sites": {"Ca1": {"Vzz_1e21_V_per_m2": 2.5, "asymmetry": 0.76, "isotope": "43Ca", "quadrupole_coupling_size_MHz": 2.47, "highest_NQR_line_MHz": 0.496}, "Ca2": {"Vzz_1e21_V_per_m2": 5.34, "asymmetry": 0.05, "isotope": "43Ca", "quadrupole_coupling_size_MHz": 5.27, "highest_NQR_line_MHz": 1.13}, "Ca3": {"Vzz_1e21_V_per_m2": -1.7, "asymmetry": 0.98, "isotope": "43Ca", "quadrupole_coupling_size_MHz": 1.68, "highest_NQR_line_MHz": 0.322}, "Te": {"Vzz_1e21_V_per_m2": -40.7, "asymmetry": 0.0}, "Br1": {"Vzz_1e21_V_per_m2": 4.95, "asymmetry": 0.43, "Vzz_axis": "along b", "isotope": "79Br", "quadrupole_coupling_size_MHz": 36.9, "highest_NQR_line_MHz": 19.0}, "Br2": {"Vzz_1e21_V_per_m2": 6.75, "asymmetry": 0.08, "Vzz_axis": "along a", "isotope": "79Br", "quadrupole_coupling_size_MHz": 50.4, "highest_NQR_line_MHz": 25.2}, "O": {"Vzz_1e21_V_per_m2": 9.42, "asymmetry": 0.42, "isotope": "17O", "quadrupole_coupling_size_MHz": 5.83, "highest_NQR_line_MHz": 1.69}}}, "structure": {"cell": {"a": 5.499, "b": 5.511, "c": 12.599}, "sites": [["Ca", "2a", 0, 0, 0], ["Ca", "2a", 0, 0, 0.325], ["Ca", "2b", 0.5, 0, 0.504], ["Te", "2b", 0.5, 0, 0.8449], ["Br", "2a", 0, 0, 0.637], ["Br", "2b", 0.5, 0, 0.1494], ["O", "8f", 0.2655, 0.2346, 0.9059]], "relaxed_in": "r²SCAN", "starting_structure": "a calculated one, made by putting other elements into a structure from the Materials Project or the Crystallography Open Database and relaxing it with the learned potential PET-OMat"}, "ground_state": {"method": "r²SCAN", "program": "dft", "energy_above_hull_meV_per_atom": 0, "magnetic_order": "none"}, "notes_on_the_results": {"notes": ["By Löwdin's projections, Br1's p orbital along the axis of Vzz holds 1.83 electrons, and the two across it 1.85 each on average; Br2's p orbital along the axis of Vzz holds 1.83 electrons, and the two across it 1.86 each on average. These counts move charge from anions to cations, so they compare only between sites with like neighbours, and to about 0.03 electron. In our tests an imbalance of under 0.2 electron followed the gradient poorly.", "Where the asymmetry is near 1, Vzz's sign and axis say little."]}, "run_times": {"this_property": ["r²SCAN single point with electric field gradients (10 atoms, 200 k-points): 21 s on 4 vCPUs (Intel Xeon).", "r²SCAN single point (10 atoms, 200 k-points): 24 s on 4 vCPUs (Intel Xeon).", "Together these used 3.0 vCPU-minutes."]}}